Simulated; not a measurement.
{"formula": "Ti2NiPdAu2Al2", "space_group": "P-4m2", "property": "Bader charges", "method": {"name": "r²SCAN, with Bader's analysis of the density", "program": "our DFT code", "known_error": "In our tests on over 100 crystals, our DFT code's and VASP's mean charges of an element differed by 0.01 e in the median, and by about 0.3 e at most, in perchlorates, where our DFT code's match a calculation with all the electrons."}, "notes": ["Sites are numbered by element in the order of the structure's list, and are given only where an element's atoms differ by 0.05 e or more.", "A Bader charge is not an oxidation state: in a salt it's usually smaller, and in an alloy it also counts how the atoms share the space.", "Our own script averages the atoms' charges, and gives any maximum of the density on a bond between two like atoms of a non-metal or metalloid to those atoms.", "Electrons between the atoms, as in an electride, count as an atom's unless the density has a maximum there.", "The values leave out spin–orbit coupling."], "values": {"mean_charges_e": {"Ti": 1.49, "Ni": -0.95, "Pd": -1.28, "Au": -1.94, "Al": 1.56}, "charges_of_unlike_sites_e": {"Au1": -2.06, "Au2": -1.82}, "mean_basin_volumes_Å3": {"Ti": 9.8, "Ni": 16.4, "Pd": 20.3, "Au": 24.3, "Al": 8.1}}, "structure": {"cell": {"a": 4.36, "c": 6.374}, "sites": [["Ti", "2g", 0, 0.5, 0.2384], ["Ni", "1a", 0, 0, 0], ["Pd", "1c", 0.5, 0.5, 0.5], ["Au", "1b", 0.5, 0.5, 0], ["Au", "1d", 0, 0, 0.5], ["Al", "2g", 0, 0.5, 0.7546]], "relaxed_in": "r²SCAN", "starting_structure": "a calculated one from the Open Quantum Materials Database"}, "ground_state": {"method": "r²SCAN", "program": "our DFT code", "energy_above_hull_meV_per_atom": 95, "magnetic_order": "none"}, "run_times": {"this_property": ["Our DFT code, r²SCAN single point with Bader charges (8 atoms, 720 k-points): 50 s on 4 vCPUs (Intel Xeon)."]}}